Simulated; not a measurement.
{"property": "core-level binding energies and their shifts (XPS)", "surface": "Mo(110), with half a layer of O in threefold hollows (2×1)", "species": "What this step leaves on the surface.", "step": "Dissociative adsorption, on Mo(110), with half a layer of O in threefold hollows (2×1): MeOH dissociates at a bond to H", "equation": "MeOH → OMe* + H*", "notation": "A star marks what is bound to the surface.", "molecules": ["MeOH, methanol"], "structure_from": "r²SCAN+rVV10 in our DFT code relaxed it, after a search with a learned potential. In that functional the step's energy is -2.13 eV, where a negative one is downhill. That doesn't show that the step occurs, and the product may have lower forms.", "series": ["Core levels after a step on several surfaces: MeOH dissociates at a bond to H, changing the surface", "Core levels after a step on Mo(110), with half a layer of O in threefold hollows (2×1): HY dissociates at a bond to H, changing the molecule HY"], "slab": "The slab was cut from the bulk crystal, with 4 atomic layers. The lowest 2 are held at the bulk's places. Here its cell has 64 Mo, 9 O, C and 4 H in all, on 1.12 nm², which makes 0.89 of the added species per nm². The pattern of O is borrowed from W(110).", "definition": "A binding energy is the energy that takes one electron out of that atom's core shell, with the other electrons relaxed and the nuclei held, as in the main line of an X-ray photoelectron spectrum (XPS). It counts from the Fermi level. For a shift from a gas, the clean face's work function is added. A shift is this line less the other, so that a positive one is a higher binding energy. Its initial-state part is the change in the depth of the shell's Kohn–Sham level without a hole, and its final-state part is the rest, which is negative where the hole is better screened. Satellites, multiplets and vibrations are left out.", "method": "Plane-wave PAW DFT in VASP 6.6.1, in r²SCAN, RPBE and PBEsol, all on that one structure, with a cutoff of 450 eV, real-space projectors, Gaussian smearing of 0.15 eV, a Γ-centred 3×3 mesh, and the Coulomb kernel cut off across the vacuum. The PAW files are Mo_sv, O, C and H. Each energy is the difference of two self-consistent total energies, with and without the hole (ΔSCF). The hole is spherical and has no spin, and the rest of the core is frozen. The runs have no spin. The electron goes to the Fermi level. Our own classical correction, for a charge and its mirror image with the calculated dipole, takes out the repulsion of the hole's periodic images. Charges are Bader's, from critic2, and count the hole's own. They're only a rough guide to a shift, since a hole makes its atom's basin swell, and the border between two atoms of one element moves easily. So a species' gain of Bader electrons overstates what the hole draws from the slab, most of all where its atom is bonded to the surface. A bond here is a distance within about 0.4 Å of the sum of two covalent radii.", "scale": "The calculation gives only differences, so each functional is made to match one measured line of each element, which no shift depends on: O 1s at 539.9 eV in H2O gas (as given by Ozaki et al., 2016); C 1s at 290.84 eV in CH4 gas (as given by Wang and Chong, 2025); Mo 3d5/2 at 227.9 eV from the Fermi level in molybdenum (as given by the X-Ray Data Booklet).", "known_errors": "Our lab check was on faces of metals, clean and with atoms or small molecules. r²SCAN missed 19 measured shifts of the substrate's own top atoms by 0.07 eV on average, or 20% of their mean size (RPBE by 0.06 eV and PBEsol by 0.06 eV), and by 0.1 at most, and had the right sign in 15 of the 15 of 0.2 eV or more. It missed 34 binding energies by 0.20 eV on average, or 0.05% (RPBE by 0.26 eV and PBEsol by 0.27 eV), and by 0.7 at most. In a change of those from one species or surface to another it missed by 0.29 eV, or 23% of the changes' mean size. That met our own marks. On the molecules by which we chose the PAW files, r²SCAN's shifts differed on average from those of all-electron PySCF, whose whole core relaxes, by 0.03 eV for O (2%; 8 molecules; 0.05 eV in the final-state part alone), 0.05 eV for C (1%; 10 molecules; 0.03 eV in the final-state part alone) and 0.17 eV for Mo (3%; 4 molecules; 0.04 eV in the final-state part alone). In tests on Al, Cu or Ru, a line moved by 0.02 eV on average and 0.07 at most with the holes twice as far apart, at the same coverage (6 holes, in PBEsol); by 0.01 eV on average and 0.02 at most with a finer k-mesh (6 holes, in PBEsol); by 0.04 eV on average and 0.14 at most with a cutoff of 600 eV and exact projectors (6 holes, in r²SCAN). At the top of a tall species the holes' distance moved one by 0.11 eV. No thicker slab of a metal was tested. No shift of a surface species from a free molecule was checked against measurements, and such a one also has the error of the face's vacuum level. The lines are for this coverage, and include the field of the species in the other cells. In three PBEsol tests outside metals, a quarter of the coverage moved a line by 0.14 to 0.37 eV, or 14 to 27% of the species' change to the vacuum level. A line also depends on its structure: bonds 0.02 Å shorter moved one molecule's Hf 4f by 0.22 eV.", "not_calculated": "The lines of 1 further sort of atom in or beside the species.", "substrate": {"about": "Its own lines are of a hole in a supercell of 64 atoms of the bulk crystal, at the slab's calculated lattice. The scales' crystals have lattices of their own, so even a pure metal's line can differ a little from the one that sets its scale.", "binding_energy_eV": {"Mo 3d5/2": {"r²SCAN": 227.9, "RPBE": 227.9, "PBEsol": 227.9}}, "clean_face's_work_function_eV": {"r²SCAN": 5.09, "RPBE": 4.9, "PBEsol": 5.16}, "work_function_with_the_species_in_r²SCAN_eV": 4.69}, "lines": [{"line": "O 1s", "atom": "O1", "which_is": "O in CH3O, bonded to C, and to 3 Mo of the surface", "atoms_like_it_with_itself": 1, "bond_lengths_ang": {"C": [1.44], "surface Mo": [2.08, 2.19, 2.22]}, "height_over_the_clean_face's_outermost_heavy_atom_ang": 0.3, "binding_energy_eV": {"r²SCAN": 531.94, "RPBE": 531.99, "PBEsol": 532.2}, "shifts": [{"from": "free MeOH's O bonded to H and C", "eV": {"r²SCAN": -2.07, "RPBE": -2.2, "PBEsol": -1.83}, "initial-state_part_in_r²SCAN_eV": 2.45, "final-state_part_in_r²SCAN_eV": -4.52}], "in_r²SCAN": {"bader_charge_without_and_with_the_hole_e": [-1.16, -0.75], "species'_gain_of_bader_electrons_with_the_hole": 0.48, "correction_for_the_hole's_images_already_included_eV": -0.01}}, {"line": "C 1s", "atom": "C2", "which_is": "C in CH3O, bonded to 3 H and O", "atoms_like_it_with_itself": 1, "bond_lengths_ang": {"H": [1.09, 1.09, 1.09], "O": [1.44]}, "height_over_the_clean_face's_outermost_heavy_atom_ang": 1.7, "binding_energy_eV": {"r²SCAN": 285.97, "RPBE": 285.96, "PBEsol": 285.9}, "shifts": [{"from": "free MeOH's C bonded to 3 H and O", "eV": {"r²SCAN": -1.44, "RPBE": -1.58, "PBEsol": -1.42}, "initial-state_part_in_r²SCAN_eV": 1.28, "final-state_part_in_r²SCAN_eV": -2.72}], "in_r²SCAN": {"bader_charge_without_and_with_the_hole_e": [0.41, -0.64], "species'_gain_of_bader_electrons_with_the_hole": 0.42, "correction_for_the_hole's_images_already_included_eV": -0.08}}, {"line": "Mo 3d5/2", "atom": "Mo3", "which_is": "surface Mo bonded to H, O and 10 Mo, and to O of the species", "atoms_like_it_with_itself": 1, "bond_lengths_ang": {"H": [1.85], "O": [2.09], "Mo": "2.64 to 3.25", "species O": [2.22]}, "height_over_the_clean_face's_outermost_heavy_atom_ang": -1.1, "binding_energy_eV": {"r²SCAN": 228.23, "RPBE": 228.19, "PBEsol": 228.18}, "shifts": [{"from": "the substrate's own line", "eV": {"r²SCAN": 0.33, "RPBE": 0.29, "PBEsol": 0.29}, "initial-state_part_in_r²SCAN_eV": 0.45, "final-state_part_in_r²SCAN_eV": -0.12}], "in_r²SCAN": {"bader_charge_without_and_with_the_hole_e": [0.71, 0.25], "correction_for_the_hole's_images_already_included_eV": 0.0}}, {"line": "Mo 3d5/2", "atom": "Mo4", "which_is": "surface Mo bonded to O, H and 10 Mo", "atoms_like_it_with_itself": 1, "bond_lengths_ang": {"O": [2.03], "H": [2.05], "Mo": "2.61 to 3.18"}, "height_over_the_clean_face's_outermost_heavy_atom_ang": -1.2, "binding_energy_eV": {"r²SCAN": 228.11, "RPBE": 228.05, "PBEsol": 228.04}, "shifts": [{"from": "the substrate's own line", "eV": {"r²SCAN": 0.21, "RPBE": 0.16, "PBEsol": 0.15}, "initial-state_part_in_r²SCAN_eV": 0.31, "final-state_part_in_r²SCAN_eV": -0.1}], "in_r²SCAN": {"bader_charge_without_and_with_the_hole_e": [0.47, 0.02], "correction_for_the_hole's_images_already_included_eV": 0.0}}, {"line": "Mo 3d5/2", "atom": "Mo5", "which_is": "surface Mo bonded to O and 10 Mo, and to O of the species", "atoms_like_it_with_itself": 1, "bond_lengths_ang": {"O": [2.05], "Mo": "2.61 to 3.15", "species O": [2.08]}, "height_over_the_clean_face's_outermost_heavy_atom_ang": -1.1, "binding_energy_eV": {"r²SCAN": 228.24, "RPBE": 228.2, "PBEsol": 228.2}, "shifts": [{"from": "the substrate's own line", "eV": {"r²SCAN": 0.35, "RPBE": 0.3, "PBEsol": 0.3}, "initial-state_part_in_r²SCAN_eV": 0.44, "final-state_part_in_r²SCAN_eV": -0.09}], "in_r²SCAN": {"bader_charge_without_and_with_the_hole_e": [0.62, 0.17], "correction_for_the_hole's_images_already_included_eV": 0.0}}, {"line": "Mo 3d5/2", "atom": "Mo6", "which_is": "surface Mo bonded to 2 O and 10 Mo, and to O of the species", "atoms_like_it_with_itself": 1, "bond_lengths_ang": {"O": [2.04, 2.07], "Mo": "2.68 to 3.16", "species O": [2.19]}, "height_over_the_clean_face's_outermost_heavy_atom_ang": -1.1, "binding_energy_eV": {"r²SCAN": 228.41, "RPBE": 228.36, "PBEsol": 228.36}, "shifts": [{"from": "the substrate's own line", "eV": {"r²SCAN": 0.51, "RPBE": 0.46, "PBEsol": 0.46}, "initial-state_part_in_r²SCAN_eV": 0.64, "final-state_part_in_r²SCAN_eV": -0.13}], "in_r²SCAN": {"bader_charge_without_and_with_the_hole_e": [0.82, 0.35], "correction_for_the_hole's_images_already_included_eV": 0.0}}], "agreement_of_the_functionals": {"shifts_whose_sign_they_agree_on": 6, "shifts_whose_sign_they_disagree_on": 0, "their_mean_span": "0.12 eV, or 15% of the shifts' mean size"}, "clean_face's_top_atoms'_binding_energies_in_r²SCAN_eV": ["O bonded to 3 Mo, 0.0 Å deep: 530.12", "Mo bonded to 2 O and 10 Mo, 1.1 Å deep: 228.29", "Mo bonded to O and 10 Mo, 1.2 Å deep: 228.05", "Mo bonded to 14 Mo, 3.4 Å deep: 228.01"], "structure": {"about": "In Å, with z along the outward normal. The atoms with lines are numbered, and the rest of the species and the slab's nearest atoms follow.", "cell_ang": [[10.891, 0.0, 0.0], [-3.63, 10.268, 0.0], [0.0, 0.0, 20.0]], "atoms": ["O1 0.00 0.00 0.00", "C2 0.07 -0.03 1.44", "Mo3 0.22 1.74 -1.36", "Mo4 -0.64 4.28 -1.44", "Mo5 1.24 -0.90 -1.41", "Mo6 -1.44 -0.91 -1.38", "H -0.79 0.52 1.83", "H 0.02 -1.07 1.77", "H 1.01 0.43 1.75", "H -0.96 2.63 -0.26", "O 0.78 5.13 -0.27", "O -2.85 0.03 -0.24", "O 2.68 -0.03 -0.24", "O -1.92 -2.57 -0.24", "O 1.77 2.56 -0.22", "Mo 2.09 -3.37 -1.43", "Mo -3.25 4.23 -1.39", "Mo -2.41 1.67 -1.42", "Mo 2.18 0.38 -3.57", "Mo 0.38 5.51 -3.59", "Mo -1.45 2.95 -3.65", "Mo 0.36 -2.19 -3.64", "Mo -0.53 0.38 -3.62", "Mo -2.36 -2.21 -3.61", "Mo -0.52 -3.49 -1.38", "Mo 1.29 2.95 -3.59", "Mo -4.24 -0.80 -1.46", "Mo 4.05 -0.95 -1.39", "Mo 2.21 4.17 -1.39", "Mo 3.11 1.61 -1.39", "Mo -2.35 5.52 -3.64", "O 3.54 -2.58 -0.26", "Mo -3.34 -3.37 -1.46"]}, "run_times": ["the ground state of a slab in VASP, in PBEsol and then RPBE and then r²SCAN (78 atoms): 2,685 s on 16 vCPUs (AMD EPYC).", "a core hole of a slab in VASP, in PBEsol and then RPBE and then r²SCAN, 6 runs (78 atoms): 2,462 to 3,283 s each on 16 vCPUs (AMD EPYC, Intel Xeon)."]}